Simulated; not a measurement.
{"formula": "Sr4Ti3IrO12", "space_group": "P4/m", "property": "magnetic ground state among collinear orders", "method": {"name": "r²SCAN", "program": "The DFT code, and the DFT code for spin–orbit coupling, in r²SCAN's locally collinear form", "known_error": "On insulators without a U in our tests, it told rightly whether a magnet has a net moment or is an antiferromagnet in 124 of 135, missed measured ordered moments by 0.4 μB on average, and gave an order to 9 of 22 that really have none. Its competing phases and elements may have used one too. Put on one zero, their energies agreed within 0.13 meV per atom in nine of ten, but about one magnetic run in fifty ended in another state."}, "notes": ["The moments are spins alone, and a site's is that within a sphere whose radius is about 0.4 of its atom's shortest bond. That holds only a third to three quarters of a 4d or 5d ion's spin.", "A label such as O4 counts that element's sites, in the structure's order.", "The values with spin–orbit coupling rest on a further run, with no atom moved and the spins started along c. All the others leave it out.", "The magnetic orders were compared without spin–orbit coupling, which is strong on Ir, and can change which is lowest."], "caution": "Some of these results are doubtful; see the notes after them.", "structure": {"cell": {"a": 5.506, "c": 7.903}, "sites": [["Sr", "4i", 0, 0.5, 0.2444], ["Ti", "1a", 0, 0, 0], ["Ti", "1b", 0, 0, 0.5], ["Ti", "1c", 0.5, 0.5, 0], ["Ir", "1d", 0.5, 0.5, 0.5], ["O", "2g", 0, 0, 0.2496], ["O", "2h", 0.5, 0.5, 0.2441], ["O", "4j", 0.2306, 0.2676, 0], ["O", "4k", 0.2246, 0.7278, 0.5]], "relaxed_in": "r²SCAN", "starting_structure": "a calculated one from the Open Quantum Materials Database"}, "values": {"magnetic_order": "antiferromagnetic", "kind_of_order_is_decided_in_this_method": true, "net_moment_μB_per_formula_unit": 0.0, "site_moments_μB": {"Ir": [0.37, -0.37], "O4": [0.05, -0.05]}, "with_spin_orbit": {"sizes_of_spin_moments_μB": {"Ir": 0.07}}, "without_it_on_the_same_k_points": {"sizes_of_spin_moments_μB": {"Ir": 0.38}}, "list_of_orders": [{"order": "parallel spins", "energy_meV_per_magnetic_atom": 0}, {"order": "spins opposed in none of the Ir–Ir pairs at 5.52 Å and all at 7.87 Å", "energy_meV_per_magnetic_atom": 2.8}, {"order": "spins opposed in half of the Ir–Ir pairs at 5.52 Å and none at 7.87 Å", "energy_meV_per_magnetic_atom": 4.9}, {"order": "spins opposed in 1/4 of the Ir–Ir pairs at 5.52 Å and half at 7.87 Å", "energy_meV_per_magnetic_atom": 5.1}, {"order": "the ground state's order (spins opposed in all of the Ir–Ir pairs at 5.52 Å and none at 7.87 Å)", "energy_meV_per_magnetic_atom": 7.6}]}, "ground_state": {"method": "r²SCAN", "program": "The DFT code, and the DFT code for spin–orbit coupling, in r²SCAN's locally collinear form", "energy_above_hull_meV_per_atom": 0}, "notes_on_the_results": {"notes": ["By their coarse meshes of k-points, the list's energies can be several meV off.", "The crystal's relaxation began in space group P-1 with 20 atoms in the primitive cell, and ended within 0.03 Å of the higher symmetry of space group P4/m.", "Spins are opposed in all of the Ir–Ir pairs at 5.51 Å and in none at 7.79 Å. The spins form alternating (110) layers, 3.9 Å apart.", "This is the lowest state found from 16 collinear starts. The list's distances and energies, per Ir, are from rougher runs with fewer k-points, on the structure relaxed from parallel spins. With the two compared states relaxed and with the full k-points, this state lies 19.6 meV per Ir below parallel spins. The list leaves out further states, from +13.9 up.", "Without a U, the gap in r²SCAN of a compound with moments on an open d shell can be several times too narrow.", "The two runs' gaps are 0.37 eV with the coupling and 0.31 eV without it. The gap with the coupling is given as it stands, so its difference from the ground state's own gap includes the change of PAW data.", "With spin–orbit coupling, Ir's spin density can point many ways within each atom, and r²SCAN has no unique form for that. The run with it takes the locally collinear form, which follows the spin's direction at each point. The gap and Ir's spin can depend strongly on that choice, and on the code. The projected form, which is the DFT code's default and takes only the spin along one axis, tends to give narrower gaps, and the multicollinear form wider ones. None is known to be the most accurate.", "The integral of the spin density's size, whatever its direction, is 0.82 μB per formula unit with the coupling and 0.85 without it."]}}